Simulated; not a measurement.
{"formula": "MgZnO2", "space_group": "Pmc2_1", "property": "point defect", "of": {"defect": "O vacancy", "site": ["O", "2a", 0, 0.1638, 0.6163]}, "method": {"name": "HSE06 supercell at one k-point, with the atoms relaxed from where r²SCAN left them after a search in PBEsol, and corrected for its size, with r²SCAN's changes of energy in a larger supercell of 160 atoms", "program": "VASP 6.6.1, with our DFT code for the band gap and the permittivities, and pydefect 0.10.1 for the correction", "known_error": "Seven anion vacancies' levels were 0.5 eV from measured ones on average; those tests had no larger supercell and no relaxation in the hybrid."}, "notes": ["An element's sites are numbered in the order in which the structure lists them.", "The remaining notes are on the crystal's structure and ground state.", "The gap in r²SCAN is typically 20 to 30% too narrow, by our tests."], "caution": "Some of these results are doubtful; see the notes after them.", "values": {"host_band_gap_eV": 3.86, "stable_charges": [2, 0], "further_charges_may_be_stable": true, "transition_levels": [{"charges": "+2/0", "above_valence_band_eV": 2.3, "below_conduction_band_eV": 1.56}]}, "structure": {"cell": {"a": 3.265, "b": 5.614, "c": 5.153}, "sites": [["Mg", "2a", 0, 0.1706, 0], ["Zn", "2b", 0.5, 0.3329, 0.5002], ["O", "2a", 0, 0.1638, 0.6163], ["O", "2b", 0.5, 0.3324, 0.1146]], "relaxed_in": "r²SCAN", "starting_structure": "an ordered model of a disordered alloy, made by putting other elements into a structure from the Materials Project or the Crystallography Open Database and relaxing it with the learned potential PET-OMat"}, "ground_state": {"method": "r²SCAN", "program": "our DFT code", "energy_above_hull_meV_per_atom": 51, "magnetic_order": "none"}, "notes_on_the_results": {"notes": ["Charges from +2 to 0 were calculated, in a supercell of 64 atoms whose images lie 10.0 Å apart. There, at one mean-value k-point, away from Γ, VASP relaxed 13 defect structures with PBEsol, and then, with r²SCAN, the best at each charge that the defect held. A relaxation stops, often at its first step in the second functional, once it is predicted to gain under 4 meV more in the first or 8 meV in the second, and that gain is counted. One that runs out of steps may have up to 50 meV left. The size correction (after Kumagai and Oba) uses a static permittivity of 6.5 to 7.7 by axis. Each of two sites of O had its own search through the charges. The numbers here are for the site O1, on which the defect costs least in r²SCAN, to within 0.1 eV, in mid-gap.", "VASP then relaxed the perfect cell and three of the defect's structures in HSE06, on the same lattice. The perfect cell's atoms moved by up to 0.01 Å, which gained 0.00 eV, and the defect's structures were given the same moves beforehand. The valence-band top is the perfect cell's highest level, moved by r²SCAN's step from its k-point to the true top, and the gap of 3.9 eV is HSE06's by our DFT code.", "With r²SCAN, VASP also relaxed the states that are stable or nearly so in a larger supercell, of 160 atoms whose images lie 13.1 Å apart, and corrected them likewise. That changed their energies by −0.04 eV at +2, +0.01 eV at +1 and 0.00 eV at 0. HSE06 wasn't run in that cell, and its energies at those charges are given the same changes.", "As the Fermi level rises through the gap, the defect's charge goes from +2 to 0. (+2/0) lies 2.30 eV above the valence-band top and 1.56 eV below the conduction-band bottom. It takes more than one electron at once, but there the charge +1 lies 0.09 eV higher, so near that a negative U isn't shown. No negative state was found to be stable in the gap.", "Counting from the valence-band top, the study from r²SCAN's energies, in the same gap, has (+2/0) at 2.28 eV.", "At a charge of +2, its 2 nearest Mg (at first 1.97 Å away) move by 0.4 to 0.7 Å outwards, and its 2 nearest Zn (at first 1.98 Å away) move about 0.45 Å outwards. At a charge of 0, its 2 nearest Mg (at first 1.97 Å away) move about 0.05 Å outwards, and its 2 nearest Zn (at first 1.98 Å away) move about 0.25 Å inwards.", "The defect's own relaxation in HSE06 gained 0.01 eV at +2, 0.00 eV at +1 and 0.01 eV at 0.", "The following capture's numbers are only for information, and aren't settled, since one of its two states isn't counted as stable. At a charge of 0 the defect can capture a hole from the valence-band top, which frees 2.21 eV. The atoms then move, by 4.4 amu^½ Å in mass-weighted distance, and give 1.15 eV to phonons, so the emission peaks at 1.05 eV. Of that relaxation, 0.34 eV is the correction for the cell's size, mostly for the ions' polarisation beyond it. The motion and its forces are only those within the cell. By the forces that set off that motion, the phonons' mean energy is 42 meV, and so the Huang–Rhys factor is 27. That makes the band 0.52 eV wide at half its height in the cold, and 0.63 eV at 300 K. The two states' parabolas cross 0.24 eV up, which is the classical barrier to capture without light. Any error in HSE06's gap passes into these energies. This capture is at the level (+1/0), 2.21 eV above the valence-band top and 1.65 eV below the conduction-band bottom. That isn't among the levels above, since the state at a charge of +1 misses being stable by 0.09 eV where it comes nearest. In that state, with one unpaired electron and 48% of the atoms' spin on two Zn and two O, its 2 nearest Mg (at first 1.97 Å away) move by 0.1 to 0.6 Å outwards, and its 2 nearest Zn (at first 1.98 Å away) move about 0.05 Å outwards.", "No run was made at a negative charge, since the search stops where PBEsol shows no level of the defect's own for more electrons, so such a state isn't ruled out.", "The levels on the other site are only for information, and are from r²SCAN's energies in the first supercell, counted from HSE06's valence-band top. On O2 it costs 0.51 eV more in mid-gap, and has (+2/+1) at 1.92 eV; (+1/0) at 2.08 eV. Another site is within 0.1 eV of the cheapest somewhere in the gap, and its deepest level may differ from the reported site's by over 0.25 eV, so the real crystal may have both sites' levels.", "HSE06 often makes so wide a gap too narrow, by a few tenths of an eV or, in the widest, by over 2 eV, so levels may lie further from one edge or both than is given, and one just inside the true gap may be missed.", "Another form of this crystal is 1 meV per atom lower, so this one may be unstable to a distortion that this supercell can't hold."]}, "run_times": {"this_property": ["Our DFT code, r²SCAN single point (8 atoms, 90 k-points): 12 s on 4 vCPUs (Intel Xeon).", "Our DFT code, HSE06 single point with band energies (8 atoms, 108 k-points, bands at 4 k-points): 38 s on 16 vCPUs (AMD EPYC).", "Our DFT code, r²SCAN single point with band energies (8 atoms, 250 k-points, bands at 4 k-points): 14 s on 4 vCPUs (Intel Xeon).", "Our DFT code, r²SCAN DFPT Γ-point phonons, permittivity and Born charges with their ground state (8 atoms, 160 k-points, further k-points of its own for the field's response): 16 s on 16 vCPUs (AMD EPYC).", "pydefect, finite-size charge corrections, 18 runs: 2 to 3 s each on 4 vCPUs, summing to 40 s.", "Its runs, timed or not, include those on the perfect crystal, and the semilocal search for the defect's structures."]}}